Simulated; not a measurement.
{"formula": "Sr3(AsO4)2", "space_group": "R-3m", "property": "effective masses", "method": {"name": "r²SCAN without spin–orbit coupling or phonons, as the bare bands' conductivity masses, averaged over each edge's carriers at 300 K", "program": "The DFT code and BoltzTraP2 26.3.1", "known_error": "We have no test on bands as narrow as its holes', whose masses depend strongly on the functional, and whose real carriers often hop as small polarons, while in our tests the electrons' masses of 12 semiconductors were 8% off HSE06's."}, "notes": ["A carrier's mass is the harmonic mean over directions.", "The distance to the next band is the least at one k-point, among the states within 0.1 eV of the edge.", "Coordinates of k are in the reciprocal axes of the conventional cell.", "The remaining notes are on the crystal's structure and ground state.", "The gap in r²SCAN is typically 20 to 30% too narrow, by our tests."], "caution": "The crystal's structure or ground state is in some doubt; see the notes after the results.", "values": {"electron_mass_mₑ": 0.43, "electron_masses_by_direction_mₑ": {"in the ab plane": 0.43, "along c": 0.44}, "electron_density_of_states_mass_mₑ": 0.43, "effective_density_of_conduction_states_at_300_K_per_cm3": 7e+18, "conduction_bottom_at": "Γ", "distance_to_the_next_conduction_band_eV": 1.1, "hole_mass_mₑ": 3.5, "hole_masses_by_direction_mₑ": {"in the ab plane": 5.3, "along c": 2.1}, "hole_density_of_states_mass_mₑ": 6.1, "effective_density_of_valence_states_at_300_K_per_cm3": 3.8e+20, "valence_top_at": "zone-boundary point k = (0, 0, 1.5)", "distance_to_the_next_valence_band_eV": 0.0}, "structure": {"cell": {"a": 5.588, "c": 20.064}, "sites": [["Sr", "3a", 0, 0, 0], ["Sr", "6c", 0, 0, 0.2033], ["As", "6c", 0, 0, 0.4062], ["O", "6c", 0, 0, 0.3226], ["O", "18h", 0.1649, 0.8351, 0.5656]], "relaxed_in": "r²SCAN", "starting_structure": "a calculated one from the Materials Project"}, "ground_state": {"method": "r²SCAN", "program": "dft", "energy_above_hull_meV_per_atom": 0, "magnetic_order": "none"}, "notes_on_the_results": {"notes": ["Two bands meet at the valence top.", "The remaining notes are on the crystal's structure and ground state.", "Learned potentials relaxed some other structures of this formula and put them higher, and DFT didn't calculate them, so one may still be lower."]}, "run_times": {"this_property": ["r²SCAN single point with band energies, 2 runs (13 atoms, 4×4×4 k-mesh): 7 s (bands at 3 k-points) and 10 s (bands at 40 k-points) on 4 vCPUs (AMD EPYC).", "r²SCAN single point with band energies, 4 runs (13 atoms, 4×4×4 k-mesh): from 7 s (bands at 209 k-points) to 11 s (bands at 320 k-points) on 16 vCPUs (AMD EPYC), summing to 34 s.", "BoltzTraP2, band interpolation and Boltzmann transport (13 atoms, 10 bands, 330 irreducible k-points): 16 s on 4 vCPUs (Intel Xeon).", "Together these used 11 vCPU-minutes."]}}